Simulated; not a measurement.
{"fragment": "Al(C2H5)2I", "formula": "AlC4H10I", "face": "θ-CuAl₂(001)", "about": "Part of a network of reactions for the thermal atomic layer deposition of CuAl2 on itself. The slab was cut from the crystal at rev-vdW-DF2's lattice (a = 6.044, c = 4.870 Å), and is 7.1 Å thick, with its lowest 55% of atoms held and Al outermost. In rev-vdW-DF2 it had the lowest surface energy of 29 endings of 9 low-index faces that aren't polar, each in its smallest cell, at chemical potentials midway between those of the film's equilibria with its two neighbouring solids. In rev-vdW-DF2's tests of this slab with Cl, CO and an adatom, a finer k-mesh than the energies' moved an energy of adsorption by up to 0.07 eV (5.8%), a wider cell (where the site was the same) by 0.02 eV (1.8%), and more held layers by 0.10 eV (8.0%), where the percentages are of those energies' mean size. The film is taken to be this form of the crystal, though it may grow in another, or be amorphous.", "method": "Plane-wave PAW DFT. rev-vdW-DF2 made the structures and vibrations, from starts that learned potentials proposed, and r²SCAN+rVV10, optB88-vdW and RPBE are single points on those structures. optB88-vdW is close kin to rev-vdW-DF2, so their agreement shows little, and RPBE has no dispersion, so it binds large fragments too weakly. A star marks what is adsorbed. Each fragment is alone in its cell on a clean face, where a film that grows is crowded and rough. Energies are electronic, with no zero-point energy unless they say so. The slab is Al64Cu24, with its lowest 48 atoms held, in a cell of 1.46 nm² by 25 Å, with a dipole correction. Its k-mesh is 3×3 for structures and 3×3 for energies, which are extrapolated from a Gaussian smearing of 0.2 eV. Each energy had a search for lower electronic states. rev-vdW-DF2's also tested for a magnet, and the other methods have spin only where it found one. Free molecules and solids were relaxed in rev-vdW-DF2 too, in cells and meshes of their own, and each method has one cutoff for them and the slab. Atoms count as bonded within 1.22 times the sum of their covalent radii plus 0.1 Å, and hollows of different stacking aren't told apart. Wavenumbers are with the slab held still, so by the reduced mass the stretch of a bond to one of its atoms is too low, by up to about half where that atom is much the lighter.", "search": "The learned potential PET-MAD relaxed 112 starts, which were made by docking it at random sites. It then tried 96 changes to the lowest. Another learned potential relaxed 144 more starts. DFT relaxed 5 of the proposed structures.", "known_errors": ["Against 9 binding energies of H, O and small molecules on Ru, Rh and Ir, derived from measurements, the mean absolute error was 0.33 eV (29% of the mean size) in rev-vdW-DF2, 0.49 (43%) in r²SCAN+rVV10, 0.33 (29%) in optB88-vdW and 0.29 (25%) in RPBE. In rev-vdW-DF2, all of them were too strong. RPBE's error is mostly that of NH₃ and two alkanes, which it binds too weakly or not at all. In rev-vdW-DF2, 7 differences between them of over 0.2 eV (0.61 on average) were 25% off, and 100% had the right sign. So rev-vdW-DF2 missed our pass mark (0.2 eV and 25%, with differences under 50% off and 85% right in sign). Trends between faces are barely tested. No measured case had a halogen, a precursor or a large ligand, or was on Mo or a compound.", "In all 26 whole reactions that were checked against tabulated enthalpies (of metal halides, carbonyls and RuO₄), all four methods put the way from the gaseous precursor to the film too far uphill, by a mean 1.6 to 1.9 eV a molecule (47% to 57% of the mean size). Their spread doesn't show this error, and how it's shared among the steps is unknown.", "A random 75 early fragments were searched again, about three times as hard and from another seed. In rev-vdW-DF2 that found a state over 0.1 eV lower (3% of a mean formation energy) in 6 of them, by at most 0.8 eV. The larger ones among them had had about 50 to 65 starts on PET-MAD, where later ones have 112."], "first_starts_that_became_something_else_on_PET-MAD": {"Al(C2H5)2* + I*": 3, "Al(C2H5)I* + C2H5*": 1}, "adsorption_energy_eV": {"reaction": "Al(C2H5)2I(g) → Al(C2H5)2I*", "rev-vdW-DF2": -1.57, "r²SCAN+rVV10": -1.65, "optB88-vdW": -1.64, "RPBE": -0.56, "range": "1.09 eV, 80% of their mean size (0.08 eV without RPBE)", "signs": "agree"}, "formation_energy_eV": {"reaction": "Al(solid) + 4 CH4(g) + HI(g) → Al(C2H5)2I* + 3.5 H2(g)", "rev-vdW-DF2": 0.26, "r²SCAN+rVV10": 0.45, "optB88-vdW": -0.02, "RPBE": 1.67, "range": "1.69 eV, 282% of their mean size (0.47 eV without RPBE)", "signs": "too near zero to tell"}, "desorption": {"about": "Whole, by detailed balance with an ideal gas, assuming that every collision sticks with no barrier, on 15 sites a nm². It may react sooner. The adsorbate's atoms vibrate harmonically on a rigid slab, with imaginary modes and those under 50 cm⁻¹ raised to that, which understates the entropy of what is loosely bound.", "°C": [200, 300, 400], "rev-vdW-DF2_zero_point_change_on_adsorbing_eV": -0.0, "free_energy_of_adsorption_at_10_Pa_eV": {"rev-vdW-DF2": [-0.23, 0.04, 0.31], "r²SCAN+rVV10": [-0.31, -0.04, 0.22], "optB88-vdW": [-0.3, -0.03, 0.23], "RPBE": [0.78, 1.05, 1.31]}, "log10_rate_constant_per_s": {"rev-vdW-DF2": [1.3, 4.1, 6.0], "r²SCAN+rVV10": [0.4, 3.3, 5.3], "optB88-vdW": [0.5, 3.4, 5.4], "RPBE": [12.0, 12.9, 13.5], "range": [11.6, 9.6, 8.2], "range_without_RPBE": [0.9, 0.8, 0.7]}}, "in_rev-vdW-DF2": {"bonded": "Al to 2 Al; I to 1 Al", "bonds_to_the_slab_Å": {"Al1–Al(s)": [2.81, 2.84], "I16–Al(s)": [2.8]}, "own_bonds_Å": {"Al1–C2": 2.0, "C2–C5": 1.53, "Al1–C9": 2.0, "C9–C12": 1.54, "Al1–I16": 2.73}, "bader_charge_e": -0.4, "bader_charges_e": {"Al1": 1.76, "C2": -0.64, "C5": 0.02, "C9": -0.65, "C12": 0.03, "I16": -0.74}, "work_function_eV": {"clean": 4.06, "with_it": 4.17}, "largest_move_of_a_slab_atom_Å": 0.2, "wavenumbers_cm-1": "22 32 42 60 67 77 81 91 95 116 129 172 192 212 272 291 503 567 599 616 885 898 926 934 968 981 1149 1151 1203 1208 1351 1359 1382 1389 1432 1443 1444 1452 2894 2899 2900 2920 2937 2941 2951 2973 2975 2989", "poses_and_their_eV_above_it_on_the_structures_mesh": [["Al to 2 Al; I to 1 Al", 0.0], ["Al to 2 Al; I to 1 Al", 0.02], ["Al to 2 Al; C to 1 Al; I to 1 Al", 0.14], ["Al to 4 Al and 1 Cu; C to 1 Al; I to 1 Al", 0.25]], "structure_Å": "Al1 0.00 0.00 2.42; C2 1.62 0.80 3.29; H3 1.93 1.74 2.82; H4 1.25 1.08 4.30; C5 2.80 -0.17 3.42; H6 3.63 0.27 4.01; H7 3.22 -0.43 2.43; H8 2.52 -1.11 3.91; C9 -0.63 -1.75 3.16; H10 0.09 -2.53 2.84; H11 -1.60 -2.05 2.73; C12 -0.72 -1.69 4.70; H13 -1.03 -2.66 5.12; H14 -1.46 -0.95 5.03; H15 0.25 -1.43 5.16; I16 -1.98 1.81 2.94; Al(s) -1.13 -0.80 -0.05; Al(s) 0.78 1.10 -0.04; Al(s) -2.27 2.22 0.19"}, "run_times": ["a search for a fragment's poses with the learned potential PET-MAD (104 atoms): 947 s on 16 vCPUs (AMD EPYC).", "relaxations with a learned potential, and not DFT (104 atoms): 26 s on one shared H100.", "rev-vdW-DF2 relaxation of a slab, 6 runs (88 to 104 atoms): 45 to 270 s each on 16 vCPUs (AMD EPYC).", "rev-vdW-DF2 single point on a slab, with a search for lower electronic states, 3 runs (88 to 104 atoms): 29 to 243 s each on 16 vCPUs (AMD EPYC).", "r²SCAN+rVV10 single point on a slab, with a search for lower electronic states, 2 runs (88 to 104 atoms): 112 to 141 s each on 16 vCPUs (AMD EPYC).", "optB88-vdW single point on a slab, with a search for lower electronic states, 2 runs (88 to 104 atoms): 32 to 71 s each on 16 vCPUs (AMD EPYC).", "RPBE single point on a slab, with a search for lower electronic states, 2 runs (88 to 104 atoms): 34 to 35 s each on 16 vCPUs (AMD EPYC).", "rev-vdW-DF2 force constants of an adsorbate by finite differences in the DFT code, 3 runs (104 atoms): 617 to 933 s each on 16 vCPUs (AMD EPYC, Intel Xeon)."]}